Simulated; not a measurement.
{"formula": "HfGeO4", "space_group": "I4_1/amd", "property": "Seebeck coefficient against doping and temperature", "of": {"carriers": "holes"}, "method": {"name": "Boltzmann equation at a constant relaxation time, on r²SCAN's bands with spin–orbit coupling", "program": "The DFT code and BoltzTraP2 26.3.1", "known_error": "In our only tests with gaps over 1 eV in r²SCAN, on three oxides and TiCoSb, whose gaps reach 2.2 eV, it fell short of all 14 measured coefficients, typically by a third."}, "notes": ["BoltzTraP2 interpolated the bands from 125 k-points that symmetry leaves distinct, and misses further points near the edges by about 1 meV.", "Each mass is that of one parabolic band with as many holes and the same conductivity or Seebeck coefficient.", "The values without an axis are for grains of all orientations side by side.", "While one sign of carrier conducts, the coefficient depends on how the relaxation time changes with energy, and not on its length. The second set of values has scattering in proportion to the density of states, which in doped crystals missed measurements by more, nearly always falling short, and sometimes had the wrong sign.", "Doping only moves the Fermi level in the static crystal's bands, which is crude at 10²¹ per cm³. Phonon drag and polarons are left out, and whether the crystal can be so doped or so heated isn't calculated.", "The remaining notes are on the crystal's structure and ground state.", "The gap in r²SCAN is typically 20 to 30% too narrow, by our tests."], "caution": "Some of these results are doubtful; see the notes after them.", "structure": {"origin_choice": 2, "cell": {"a": 6.671, "c": 6.258}, "sites": [["Hf", "4a", 0, 0.75, 0.125], ["Ge", "4b", 0, 0.25, 0.375], ["O", "16h", 0, 0.0624, 0.1814]], "relaxed_in": "r²SCAN", "starting_structure": "a calculated one from the Open Quantum Materials Database"}, "values": {"net_doping_per_cm3": [1e+18, 1e+19, 1e+20, 1e+21], "seebeck_coefficient_microvolt_per_K": {"300 K": [702, 505, 312, 151], "600 K": [812, 613, 416, 226], "900 K": [860, 662, 464, 269]}, "seebeck_coefficient_with_scattering_by_density_of_states_microvolt_per_K": {"300 K": [613, 416, 222, 78], "600 K": [726, 528, 332, 153], "900 K": [790, 592, 395, 205]}, "seebeck_coefficient_by_axis_microvolt_per_K": {"a": {"300 K": [697, 499, 307, 148], "600 K": [806, 608, 410, 221], "900 K": [853, 655, 457, 261]}, "c": {"300 K": [734, 536, 341, 164], "600 K": [837, 639, 441, 249], "900 K": [888, 690, 492, 296]}}, "conductivity_over_relaxation_time_1e18_per_ohm_m_s": {"300 K": [0.011, 0.11, 1.1, 11], "600 K": [0.0097, 0.097, 0.97, 9.4], "900 K": [0.0083, 0.083, 0.82, 8.0]}, "conductivity_over_relaxation_time_by_axis_1e18_per_ohm_m_s": {"a": {"300 K": [0.014, 0.14, 1.4, 13], "600 K": [0.012, 0.12, 1.2, 11], "900 K": [0.0098, 0.098, 0.97, 9.4]}, "c": {"300 K": [0.0049, 0.049, 0.51, 5.8], "600 K": [0.0055, 0.055, 0.55, 5.5], "900 K": [0.0053, 0.053, 0.53, 5.3]}}, "fermi_level_below_the_valence_band_top_eV": {"300 K": [-0.14, -0.08, -0.02, 0.07], "600 K": [-0.35, -0.23, -0.11, 0.02], "900 K": [-0.58, -0.41, -0.23, -0.04]}, "conductivity_mass_in_electron_masses": {"300 K": [2.6, 2.6, 2.6, 2.6], "600 K": [2.9, 2.9, 2.9, 3.0], "900 K": [3.4, 3.4, 3.4, 3.5]}, "seebeck_mass_in_electron_masses": {"300 K": [5.0, 5.1, 5.2, 6.1], "600 K": [5.9, 5.9, 5.9, 6.0], "900 K": [5.7, 5.7, 5.7, 5.7]}, "highest_power_factor_over_relaxation_time_1e10_W_per_m_K2_s": {"300 K": 24, "600 K": 48, "900 K": 58}, "doping_at_that_power_factor_per_cm3": {"300 K": 1e+21, "600 K": 1e+21, "900 K": 1e+21}, "seebeck_coefficient_at_that_power_factor_microvolt_per_K": {"300 K": 151, "600 K": 226, "900 K": 269}, "gap_of_these_bands_eV": 5.06}, "ground_state": {"method": "r²SCAN", "program": "dft", "energy_above_hull_meV_per_atom": 20, "magnetic_order": "none"}, "notes_on_the_results": {"notes": ["The bands have a gap of 5.06 eV, against a gap of 5.06 eV without spin–orbit coupling.", "Within 0.3 eV of their top, the valence bands have maxima at Γ (one valley), at the zone-boundary point k = (0.5, 0, 0.5) (4 valleys, 0.06 eV lower), at Γ (one valley, 0.11 eV lower) and at Γ (one valley, 0.18 eV lower). Here k is in the reciprocal axes of the conventional cell. Valleys with a barrier of under 15 meV between them count as one.", "The highest power factor is sought among the dopings of 10¹⁷ to 10²¹ per cm³ that give the coefficient the carriers' own sign, and leave the Fermi level within 0.5 eV of the gap. At 300, 600 and 900 K it is still rising at one of those limits.", "The remaining notes are on the crystal's structure and ground state.", "The crystal lies 20 meV per atom above another structure of this formula, a measured one (COD 1001684) in space group I4_1/a."]}, "run_times": {"this_property": ["r²SCAN+SOC single point with band energies, 3 runs (12 atoms, 4×4×4 k-mesh): from 7 s (bands at 16 k-points) to 19 s (bands at 101 k-points) on 16 vCPUs (AMD EPYC), summing to 36 s.", "BoltzTraP2, band interpolation and Boltzmann transport (12 atoms, 10 bands, 125 irreducible k-points): 7 s on 4 vCPUs (AMD EPYC).", "BoltzTraP2, band interpolation and search for valleys (12 atoms, 10 bands, 125 irreducible k-points): 4 s on 4 vCPUs (AMD EPYC).", "Together these used 10 vCPU-minutes."]}}